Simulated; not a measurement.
{"series": "CH3C(CH2)OH* → CH2C(CH2)OH* + H*, on the clean faces of conductors", "what_changes": "the face", "about": "These values are gathered from the members' own records, and the series may have further members that aren't given here. A pair of members is compared in the methods that have both. The methods disagree on it if two put it in opposite orders, each by more than any stated margin, and it's otherwise too close to tell if one is within that margin. Signs are counted likewise. A percentage is null where the mean size is within the margin. Agreement between methods doesn't show that they're right.", "quantities": [{"quantity": "the reaction's energy, in eV", "methods_and_checks": ["Plane-wave PAW DFT. rev-vdW-DF2 made the structures and vibrations, from starts that learned potentials proposed, and r²SCAN+rVV10, optB88-vdW and RPBE are single points on those structures. optB88-vdW is close kin to rev-vdW-DF2, so their agreement shows little, and RPBE has no dispersion, so it binds large fragments too weakly. A star marks what is adsorbed. Each fragment is alone in its cell on a clean face, where a film that grows is crowded and rough. Energies are electronic, with no zero-point energy unless they say so. Against 9 binding energies of H, O and small molecules on Ru, Rh and Ir, derived from measurements, the mean absolute error was 0.33 eV (29% of the mean size) in rev-vdW-DF2, 0.49 (43%) in r²SCAN+rVV10, 0.33 (29%) in optB88-vdW and 0.29 (25%) in RPBE. In rev-vdW-DF2, all of them were too strong. RPBE's error is mostly that of NH₃ and two alkanes, which it binds too weakly or not at all. In rev-vdW-DF2, 7 differences between them of over 0.2 eV (0.61 on average) were 25% off, and 100% had the right sign. So rev-vdW-DF2 missed our pass mark (0.2 eV and 25%, with differences under 50% off and 85% right in sign). Trends between faces are barely tested. No measured case had a halogen, a precursor or a large ligand, or was on Mo or a compound."], "members": [{"member": "Cu(111)", "rev-vdW-DF2": 0.43, "r²SCAN+rVV10": 0.21, "optB88-vdW": 0.5, "RPBE": 0.73}, {"member": "Ni(111)", "rev-vdW-DF2": -0.2, "r²SCAN+rVV10": -0.29, "optB88-vdW": -0.08, "RPBE": 0.09}], "agreement": {"margin": 0.05, "all methods but RPBE": {"on_each_member's_sign": {"agree": 2, "disagree": 0}, "on_each_pair's_order": {"agree": 1, "disagree": 0}}, "all methods": {"on_each_member's_sign": {"agree": 1, "disagree": 1}, "on_each_pair's_order": {"agree": 1, "disagree": 0}}, "r²SCAN+rVV10 against rev-vdW-DF2": {"on_each_member's_sign": {"agree": 2, "disagree": 0}, "on_each_pair's_order": {"agree": 1, "disagree": 0}, "mean_difference": -0.155, "mean_absolute_difference_as_percent_of_the_mean_size": 49.2, "mean_absolute_difference_in_changes_between_members_as_percent_of_their_mean_size": 20.6}, "optB88-vdW against rev-vdW-DF2": {"on_each_member's_sign": {"agree": 2, "disagree": 0}, "on_each_pair's_order": {"agree": 1, "disagree": 0}, "mean_difference": 0.095, "mean_absolute_difference_as_percent_of_the_mean_size": 30.2, "mean_absolute_difference_in_changes_between_members_as_percent_of_their_mean_size": 7.9}, "RPBE against rev-vdW-DF2": {"on_each_member's_sign": {"agree": 1, "disagree": 1}, "on_each_pair's_order": {"agree": 1, "disagree": 0}, "mean_difference": 0.295, "mean_absolute_difference_as_percent_of_the_mean_size": 93.7, "mean_absolute_difference_in_changes_between_members_as_percent_of_their_mean_size": 1.6}}}, {"quantity": "the barrier, as the rise from the reactants to the highest of them, the top and the products, in eV", "methods_and_checks": ["Plane-wave PAW DFT. rev-vdW-DF2 made the structures and vibrations, from starts that learned potentials proposed, and r²SCAN+rVV10, optB88-vdW and RPBE are single points on those structures. optB88-vdW is close kin to rev-vdW-DF2, so their agreement shows little, and RPBE has no dispersion, so it binds large fragments too weakly. A star marks what is adsorbed. Each fragment is alone in its cell on a clean face, where a film that grows is crowded and rough. Energies are electronic, with no zero-point energy unless they say so. Against 15 barriers of small molecules on Ru, Rh, Ir and NiAl, derived from measurements (three are those of functionals that match molecular beams, one of them RPBE), the mean absolute error was 0.41 eV (46% of the mean size) in rev-vdW-DF2, 0.50 (55%) in r²SCAN+rVV10, 0.35 (39%) in optB88-vdW and 0.16 (18%) in RPBE. On average rev-vdW-DF2 put the 7 from the gas 0.56 eV (77%) too low, the 5 splittings on the surface 0.29 eV (31%) too low and the 3 recombinations 0.28 eV (22%) too high. In rev-vdW-DF2, 29 differences between them of over 0.2 eV (0.87 on average) were 58% off, and 86% had the right sign. So rev-vdW-DF2 missed our pass mark (0.2 eV and 25%, with differences under 50% off and 85% right in sign). RPBE met it. Trends between faces are barely tested. No measured case had a halogen, a precursor or a large ligand, or was on Mo or a silicide."], "members": [{"member": "Cu(111)", "rev-vdW-DF2": 1.17, "r²SCAN+rVV10": 1.09, "optB88-vdW": 1.26, "RPBE": 1.44}, {"member": "Ni(111)", "rev-vdW-DF2": 0.67, "r²SCAN+rVV10": 0.73, "optB88-vdW": 0.78, "RPBE": 0.88}], "agreement": {"margin": 0.05, "all methods but RPBE": {"on_each_member's_sign": {"agree": 2, "disagree": 0}, "on_each_pair's_order": {"agree": 1, "disagree": 0}}, "all methods": {"on_each_member's_sign": {"agree": 2, "disagree": 0}, "on_each_pair's_order": {"agree": 1, "disagree": 0}}, "r²SCAN+rVV10 against rev-vdW-DF2": {"on_each_member's_sign": {"agree": 2, "disagree": 0}, "on_each_pair's_order": {"agree": 1, "disagree": 0}, "mean_difference": -0.01, "mean_absolute_difference_as_percent_of_the_mean_size": 7.6, "mean_absolute_difference_in_changes_between_members_as_percent_of_their_mean_size": 28.0}, "optB88-vdW against rev-vdW-DF2": {"on_each_member's_sign": {"agree": 2, "disagree": 0}, "on_each_pair's_order": {"agree": 1, "disagree": 0}, "mean_difference": 0.1, "mean_absolute_difference_as_percent_of_the_mean_size": 10.9, "mean_absolute_difference_in_changes_between_members_as_percent_of_their_mean_size": 4.0}, "RPBE against rev-vdW-DF2": {"on_each_member's_sign": {"agree": 2, "disagree": 0}, "on_each_pair's_order": {"agree": 1, "disagree": 0}, "mean_difference": 0.24, "mean_absolute_difference_as_percent_of_the_mean_size": 26.1, "mean_absolute_difference_in_changes_between_members_as_percent_of_their_mean_size": 12.0}}}]}